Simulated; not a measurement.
{"formula": "CeAm2P3", "space_group": "Immm", "property": "relaxed structure and formation energy", "method": {"name": "r²SCAN+rVV10", "program": "dft", "known_error": "On compounds of Pa to Cm in our tests, with or without rVV10, it missed over 50 measured formation enthalpies by 0.07 to 0.08 eV per atom and 147 volumes by 2.2% on average."}, "notes": ["DFT took every step of the relaxation. No distortion of lower symmetry was looked for, except any that an order of spins or orbitals brings, so the crystal may be unstable against one.", "The values with spin–orbit coupling rest on a further run, with no atom moved and the spins started along c. All the others leave it out. With Pa to Cm we haven't tested the coupling's effect on the formation energy against measurement, and it can differ much between functionals and between programs.", "The hull is built from a list of measured and predicted phases of these elements, in the same method. Most of those were relaxed by a learned potential and then loosely by DFT, which in a few left the potential's cell as it was.", "In our tests the cohesive energies of Th to Cm missed by up to 1 eV per atom.", "The density takes Am's mass number as 243.", "The states at the Fermi level are averaged over about 0.1 eV.", "A label such as P1 counts that element's sites, in the structure's order.", "Our list of phases has no other structure of this formula, so none was compared.", "Nearly all the compounds of Am from which the hull is built are copies of like elements' compounds, so a missing competing phase is likelier than usual.", "r²SCAN leaves the 4f electron of trivalent Ce at the Fermi level, which can make an insulator a metal. A partly filled 4f shell has several states in r²SCAN, and a calculation can end in one that is up to 0.1 eV per atom above the lowest.", "A partly filled 5f shell has several states in r²SCAN, and a calculation can end in one that is up to 0.1 eV per atom above the lowest, with another gap and another ranking of the magnetic orders. In our tests, r²SCAN's volumes for metals with moments on americium ran from 4 to 15% too large. In our tests against measurement, r²SCAN bound trivalent americium too weakly, by about 0.8 eV for each Am atom, and tetravalent by 0.4. So it can make americium divalent where it really isn't.", "The moments on americium are the spins alone, without the orbital moment. In trivalent americium, the usual kind, the orbital moment cancels the spin, so americium may really have no moment.", "Americium has no stable isotope, so this crystal is radioactive.", "DFT can miss strong correlation in the 5f bands of americium, so the real states at the Fermi level may be quite different.", "r²SCAN+rVV10 can give a metal moments that are too large, or that the real one lacks, and can choose the wrong order.", "The moment on Ce is the spin alone, without the orbital moment, which opposes the spin and is usually larger."], "caution": "Some of these results are doubtful; see the notes after them.", "structure": {"cell": {"a": 4.092, "b": 5.774, "c": 12.239}, "sites": [["Ce", "2a", 0, 0, 0], ["Am", "4i", 0, 0, 0.3328], ["P", "2d", 0.5, 0, 0.5], ["P", "4j", 0.5, 0, 0.165]], "relaxed_in": "r²SCAN+rVV10", "before_relaxation": {"source": "a guess, made by putting other elements into another crystal's structure, with its cell estimated from like compounds, by learned potentials and a fit to DFT's volumes", "space_group": "Immm", "cell": {"a": 4.154, "b": 5.871, "c": 12.444}, "sites": [["Ce", "2a", 0, 0, 0], ["Am", "4i", 0, 0, 0.3329], ["P", "2d", 0.5, 0, 0.5], ["P", "4j", 0.5, 0, 0.1637]]}}, "values": {"formation_energy_eV_per_atom": -1.497, "energy_above_hull_meV_per_atom": 0, "cohesive_energy_eV_per_atom": 4.87, "band_gap_eV": 0.0, "states_at_fermi_level_per_eV_per_atom": 1.02, "unenhanced_sommerfeld_coefficient_mJ_per_K2_per_mol_of_atoms": 2.4, "density_g_per_cm3": 8.26, "volume_Å3_per_atom": 24.1, "magnetic_order": "ferromagnetic", "kind_of_order_is_decided_in_this_method": true, "net_moment_μB_per_formula_unit": 13.0, "formation_energy_with_spin_orbit_eV_per_atom": -1.547, "band_gap_with_spin_orbit_eV": 0.0, "states_at_fermi_level_with_spin_orbit_per_eV_per_atom": 1.78, "dimensions_of_bonding": 3, "is_polar": false, "nearest_neighbours_Å": {"Ce–P": 2.87, "Am–P": 2.89}, "neighbours": {"Ce": "6 P (4 at 2.87 and 2 at 2.89 Å) [CeP₆ octahedron]", "Am": "6 P (4 at 2.89 and 2 at 2.90 Å) [AmP₆ octahedron]", "P1": "2 Ce at 2.89 Å and 4 Am at 2.89 Å", "P2": "2 Ce at 2.87 Å and 4 Am (2 at 2.89 and 2 at 2.90 Å)"}, "lowest_mixture_of_other_formulas": [{"formula": "Ce3Am5P8", "space_group": "R-3m", "share_of_atoms": 0.667, "formation_energy_eV_per_atom": -1.512, "structure_is_by_analogy": true}, {"formula": "CeAm3P4", "space_group": "Cmmm", "share_of_atoms": 0.333, "formation_energy_eV_per_atom": -1.466, "structure_is_by_analogy": true}], "energy_above_that_mixture_meV_per_atom": 0}, "notes_on_the_results": {"notes": ["Through its 6 P, Ce shares edges with 2 Ce and 10 Am, and corners with 2 Ce (Ce–P–Ce 180°) and 4 Am. Through its 6 P, Am shares edges with 5 Ce and 7 Am, and corners with 2 Ce and 4 Am (Am–P–Am 179 to 180°).", "The formation energy is relative to fcc Ce, double hcp Am (antiferromagnetic in r²SCAN+rVV10, unlike the real metal) and black P (measured enthalpies usually start from red P or else from white P, which lies higher).", "The relaxed crystal is itself among the listed phases, one built by analogy with a form of CeSm₂P₃.", "Spin–orbit coupling's change in the states at the Fermi level is so large that it may come from a sharp peak in the density of states, and is then unreliable."]}, "run_times": {"relaxation_and_ground_state": ["r²SCAN+rVV10 single point, 5 runs (6 atoms, spin-polarised): from 77 s to 1.7 min (both of those: 240 k-points, light settings) on 4 vCPUs (Intel Xeon), summing to 7.2 min.", "r²SCAN+rVV10 single point, 12 runs (spin-polarised): from 18 s (12 atoms, 120 k-points, light settings) to 2.0 min (12 atoms, 288 k-points) on 16 vCPUs (AMD EPYC), summing to 11 min.", "r²SCAN+rVV10 relaxation, 2 runs (spin-polarised): 95 s (6 atoms, 243 k-points, 7 steps) and 5.5 min (12 atoms, 140 k-points, 5 steps) on 16 vCPUs (Intel Xeon).", "r²SCAN+rVV10 relaxation, with its SCF unconverged (12 atoms, 140 k-points, spin-polarised): 69 s on 16 vCPUs (AMD EPYC).", "r²SCAN+rVV10 single point with band energies, 2 runs (6 atoms, 576 k-points, spin-polarised): 46 s (bands at 249 k-points) and 1.7 min (bands at 13 k-points) on 16 vCPUs.", "r²SCAN+rVV10 single point with density of states (6 atoms, 135 k-points, 1,080-point k-mesh for the density of states, spin-polarised): 35 s on 16 vCPUs (Intel Xeon).", "r²SCAN+rVV10+SOC single point with density of states (6 atoms, 135 k-points, 1,080-point k-mesh for the density of states): 2.3 min on 16 vCPUs (Intel Xeon).", "Together these used 7.0 vCPU-hours."]}}